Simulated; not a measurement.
{"formula": "La2RhAs2", "space_group": "P6_3/mmc", "property": "optical response and colour of a metal", "method": {"name": "r²SCAN+rVV10", "program": "dft", "known_error": "In our tests on 21 metals, its reflectance near 633 nm missed the measured one by 4 percentage points in the median, but by 19 to 28 in copper, TiN and AuAl₂, and in an earlier test by 38 in VN."}, "notes": ["The spectrum is that of independent particles, without local fields or spin–orbit coupling. The free electrons' damping isn't calculated, but taken as 0.1 eV. The transitions between bands are smeared by 0.1 eV, and their lifetimes, which would smooth peaks and dips, are left out.", "A reflectance is a flat surface's at normal incidence, and the colour is that of its mirror reflection in daylight. They and ε are means over polarisations. The film is free-standing and has that mean ε, and the sunlight is AM1.5G. The sphere is far smaller than the wavelength, and a value for a range is a mean over photon energy. The dip is the lowest clear local minimum from 390 to 750 nm, and its place is only rough.", "r²SCAN+rVV10 misplaces the f levels of La, so the transitions from or to them are unreliable.", "The lowest plasmon is taken as the first energy at which ε₁ rises through zero with an ε₂ under 2, or under 5 if that zero is sharp. The strongest peak of energy loss can lie far higher. Over 8 eV ε₁ often grazes zero, so the plasmon can be many eV wide, and another zero could have counted. Its energy hasn't been tested against measurement."], "values": {"unscreened_plasma_energy_of_free_electrons_eV": 2.83, "least_unscreened_plasma_energy_over_polarisations_eV": 0.73, "polarisation_of_plasmon_and_onset": "across c", "lowest_plasmon_eV": 13.28, "interband_onset_eV": null, "reflectance_percent": {"450 nm": 31, "550 nm": 36, "633 nm": 38, "650 nm": 38}, "permittivity_at_633_nm": {"ε1": 4.2, "ε2": 10}, "dip_in_reflectance": {"wavelength_nm": 440, "reflectance_percent": 31}, "interband_ε2": {"0.5 eV": 10, "0.75 eV": 21, "1 eV": 21, "1.25 eV": 15, "1.5 eV": 16, "2 eV": 10, "3 eV": 8.3, "5 eV": 7.6}, "colour_CIELAB": {"L*": 67, "a*": 0, "b*": 6, "C*": 6}, "sunlight_absorbed_by_an_opaque_piece_percent": 57, "daylight_through_a_10_nm_film_percent": 42, "width_of_hyperbolic_range_eV": 0.15, "absorption_of_a_small_sphere_in_water_um2_per_um3": {"400 to 700 nm": 16, "700 to 1350 nm": 8.1}, "mean_interband_ε2_from_800_to_2500_nm": 18}, "structure": {"cell": {"a": 4.274, "c": 15.662}, "sites": [["La", "4f", "1/3", "2/3", 0.6167], ["Rh", "2b", 0, 0, 0.25], ["As", "2a", 0, 0, 0], ["As", "2c", "1/3", "2/3", 0.25]], "relaxed_in": "r²SCAN+rVV10", "starting_structure": "a calculated one, made by putting other elements into a structure from the Materials Project or the Crystallography Open Database and relaxing it with the learned potential PET-OMat"}, "ground_state": {"method": "r²SCAN+rVV10", "program": "dft", "energy_above_hull_meV_per_atom": 50, "magnetic_order": "none"}, "notes_on_the_results": {"notes": ["The free electrons' plasma energy is 2.83 eV (3.4 across c and 0.7 along c). The plasmon is given for light polarised across c, where the crystal conducts best. That polarisation's ε₁ first rises through zero at 0.59 eV, but with an ε₂ of 25 that is too damped to count as a plasmon. The lowest zero that is sharp, or has little loss, is the plasmon at 13.28 eV.", "Up to 8 eV, the mean ε₂ of the transitions between bands has local peaks of 21 at 0.9 eV, 11 at 3.5 eV and 9.4 at 5.5 eV. For light polarised across c, the ε₂ of the transitions between bands is already over 1 at 0.3 eV, the lowest energy that is looked at, so no onset is given. A clear window, in which it stays under 1 just above the plasmon, is looked for only where the plasmon lies under 5 eV.", "The absorption of a small sphere of it in water has no strong, clear peak between 0.5 and 5 eV, but rises to 44 μm² per μm³ by 5 eV. The sphere's plasmon needs ε₁ near −3.5 and a small ε₂.", "From 0.3 eV, the lowest energy that is looked at, to 0.45 eV the crystal is hyperbolic: ε₁ is negative for one polarisation and positive for another, and in both larger in size than ε₂. The loss matters least at 0.32 eV, where ε is −80 + 38i across c and 21 + 2.1i along c. Its upper end is set by the negative ε₁, and just beyond it ε is −20 + 21i across c."]}, "run_times": {"this_property": ["r²SCAN+rVV10 single point with independent-particle optics (10 atoms, 300 k-points, 197 bands, k·p interpolation between the k-points): 1.8 min on 4 vCPUs (AMD EPYC)."]}}